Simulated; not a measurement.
{"property": "hyperfine couplings of a paramagnetic defect, as ESR and ENDOR would see them", "host": "β-Si₃N₄", "formula": "Si3N4", "defect": "B on a site of Si next to Mg on a site of Si", "symbol": "B_Si–Mg_Si", "charge": 0, "spin_S": "1/2", "method": "Every coupling is calculated by DFT, and not measured, in the plane-wave PAW program VASP 6.6.1 (a patched build), with the tensors as in Szász, Hornos, Marsman and Gali (Phys. Rev. B 88, 075202). Each is under its method's name: the screened hybrid HSE06; DD-PBE0, an unscreened hybrid with a share of 1/ε∞ = 0.248 of exact exchange (with ε∞ from r²SCAN in our DFT code); the meta-GGA r²SCAN; or the GGA PBEsol. With less exact exchange a trapped carrier tends to spread further. The cell has 168 sites, on r²SCAN's lattice from our DFT code, with the Γ point alone, a cutoff of 405 eV and the PAW files B, Mg_pv, N and Si_GW. The starting structure and the spin came from an earlier search over sites, shapes and spins, in r²SCAN and HSE06 in our DFT code. HSE06 relaxed it at that spin, aiming at forces under 0.05 eV/Å. Each method was then made self-consistent at that one structure and spin, from HSE06's orbitals. The contact term includes VASP's perturbative term for the core's polarisation at B and N, which VASP finds with a GGA's potential in every method. It leaves out the frozen core's polarisation at Mg and Si. The calculation is scalar-relativistic, with no spin–orbit coupling, and so has no g shift and no orbital term. It has no vibrations either. Nuclear spins, moments and abundances are from EasySpin's table, after Stone (IAEA INDC(NDS)-0658 and 0650).", "lab_check": "For nuclei other than transition-metal guests' own, the method passed its check against 73 measured couplings of 45 centres: HSE06's median error in a coupling's size was 7%, with 65 within 30%. DD-PBE0's was 7%, r²SCAN's 10% and PBEsol's 19%. HSE06's median error in 16 measured quadrupole couplings' sizes was 8%, and 58 of 71 centres had the point group of their source's model. Signs weren't checked, and many of the measured values were read from abstracts or from others' tables. Another 8 measured centres have no finished calculation.", "known_error": "In tests in HSE06 on a few centres, the largest coupling of the atom with the most spin changed by up to 7% in a cell twice as large (5 centres, in SiC, AlN, Si₃N₄ and HfO₂), by up to 3% with a higher cutoff and finer grids (9 centres), and by under 1% when relaxed further (10). In the first two of those tests, weaker couplings changed by up to 11% and 6%. All of those were at the Γ point. For five more centres in smaller cells of InGaZnO₄, In₂O₃ and ZnO, three of them at a mean-value point, the higher cutoff and finer grids changed none by over 4%. In narrower gaps the spin reaches further, and the errors are larger: for Se⁺ in Si, in PBEsol, 512 sites on a mesh changed the nearest Si's coupling by about 20%, and a weaker one by over a factor of two. Each PAW file was tested on a few small radicals or free ions, against all-electron X2C in PySCF in the same functional, with the coupling's operator by our own code. Each isotope below has VASP's error in a for the worst test with s-like spin, and for the worst with pure p or d spin, whose a comes from polarisation alone, where there was such a test. Those errors are percentages of the all-electron HSE06 value, and a positive one lies on the side away from zero. With p or d spin, much of r²SCAN's and PBEsol's difference from HSE06 in a is this error in the core's treatment, so b and the atoms' spins compare the functionals more fairly. The field gradients weren't tested in that way. Quadrupole couplings of B, Zn, Ga, Ge and In may be somewhat off. Searching 61 defects again, with three times the random moves, found a lower state at 7 of their 183 stable charges (4%).", "definitions": "Couplings are for H = S·A·I, with the state's whole spin S, and include the sign of the isotope's magnetic moment. The isotropic part a is the contact term. The axial part b is half of the dipolar principal value of largest size, so an axial tensor has a + 2b along its axis and a − b across it. At g = 2, 28.0 MHz splits a line by 1 mT. Vzz is the electric field gradient's principal value of largest size, and η is |Vxx − Vyy|/|Vzz|. In the methods other than HSE06, b and Vzz are from the principal values whose axes lie nearest to HSE06's. An atom's spin is the net spin, in electrons, of all the space that is nearer to it than to any other atom, so a vacancy's is shared among its neighbours. The parts by angular momentum are those within its PAW sphere, which misses much of a diffuse orbital and can take in some of a neighbour's. Places are in Å from the defect's middle. They and the axes are in the Cartesian frame of the primitive cell below. A small v is a vacancy.", "structure_in_HSE06": {"in_words": "One B lies 0.68 Å from a 4-fold site of Si, with 3 N at 1.48 to 1.50 Å. One Mg lies on a 4-fold site of Si, with 4 N at 1.90 to 2.06 Å. Those two atoms are 3.67 Å apart. Of the host's other atoms, these have drawn together: N–N from 2.91 to 1.44 Å.", "atoms_as_element_x_y_z_spin": ["B -1.80 0.34 -0.01 0.00", "Mg 1.80 -0.34 0.01 0.00", "N -2.60 -0.90 -0.03 0.03", "N -1.41 0.96 1.29 0.00", "N -1.46 0.98 -1.32 0.00", "N 1.55 1.54 -0.02 0.00", "N 2.68 -0.91 1.62 0.00", "N 2.74 -0.87 -1.62 0.04", "N 0.22 -1.25 -0.96 0.74"]}, "spin_on_all_atoms_by_element": {"HSE06": {"B": 0.0, "Mg": 0.0, "N": 0.95, "Si": 0.05}, "DD-PBE0": {"B": 0.0, "Mg": 0.0, "N": 0.95, "Si": 0.05}, "r²SCAN": {"B": 0.0, "Mg": 0.0, "N": 0.95, "Si": 0.05}, "PBEsol": {"B": 0.0, "Mg": 0.0, "N": 0.93, "Si": 0.06}}, "isotopes": {"²⁵Mg": {"I": "5/2", "γ/2π_MHz/T": -2.608, "Q_barn": 0.199, "natural_abundance_percent": 10.0, "tests_on_radicals": {"with s-like spin": {"all_electron_a_in_HSE06_MHz": -177, "VASP's_error_percent": {"HSE06": 0, "r²SCAN": -6, "PBEsol": 0}}, "VASP's_error_in_b_in_HSE06_percent": 1}}, "¹¹B": {"I": "3/2", "γ/2π_MHz/T": 13.663, "Q_barn": 0.04059, "natural_abundance_percent": 80.1, "tests_on_radicals": {"with s-like spin": {"all_electron_a_in_HSE06_MHz": 375, "VASP's_error_percent": {"HSE06": 1, "r²SCAN": 2, "PBEsol": 4}}, "with pure p spin": {"all_electron_a_in_HSE06_MHz": -22.0, "VASP's_error_percent": {"HSE06": 99, "r²SCAN": -81, "PBEsol": 5}}, "VASP's_error_in_b_in_HSE06_percent": 2}}, "¹⁴N": {"I": "1", "γ/2π_MHz/T": 3.078, "Q_barn": 0.02044, "natural_abundance_percent": 99.632, "tests_on_radicals": {"with s-like spin": {"all_electron_a_in_HSE06_MHz": 127, "VASP's_error_percent": {"HSE06": 2, "r²SCAN": 13, "PBEsol": 5}}, "with pure p spin": {"all_electron_a_in_HSE06_MHz": 26.2, "VASP's_error_percent": {"HSE06": 6, "r²SCAN": 67, "PBEsol": 22}}, "VASP's_error_in_b_in_HSE06_percent": 3}}, "²⁹Si": {"I": "1/2", "γ/2π_MHz/T": -8.465, "natural_abundance_percent": 4.6832, "tests_on_radicals": {"with s-like spin": {"all_electron_a_in_HSE06_MHz": -416, "VASP's_error_percent": {"HSE06": 1, "r²SCAN": -5, "PBEsol": 2}}, "with pure p spin": {"all_electron_a_in_HSE06_MHz": -145, "VASP's_error_percent": {"HSE06": 3, "r²SCAN": -15, "PBEsol": 8}}, "VASP's_error_in_b_in_HSE06_percent": -1}}}, "about_the_shells": "No symmetry was imposed on the runs. The approximate point group has those of the crystal's operations that keep the nearby atoms within 0.07 Å (0.2 Å in a flexible network, if its bonds match), and the main spins and their couplings within 15%, in HSE06 or on a mesh if one was run. Spins and tensors are averaged over it, since the supercell and its k-point often have less symmetry than the defect. Where they split like nuclei by more than that, the group found is too low. A shell is the nuclei of one element that lie about as far from the defect's middle and whose principal values match within about 5% of the largest, by symmetry or by chance. Its values are their mean, and its place, neighbours and axis are those of one of them. Only the defect's own atoms, those with the most spin and the most strongly coupled are given, and none that lies nearly as close to the defect's image in the next cell. The values are for one frozen structure, whose spin can be gathered on fewer atoms than ESR finds. A real centre that hops or tunnels between like distortions shows their average, and one on another of the host's sites may differ.", "approximate_point_group": "C1", "shells": [{"nucleus": "²⁵Mg", "count": 1, "role": "the defect's own", "place_Å": "1.80 -0.34 0.01", "from_the_nearest_atom_with_the_most_spin_Å": 2.06, "neighbours": "4 N at 1.90 to 2.06 Å", "spin_on_each_atom": {"HSE06": 0.003, "DD-PBE0": 0.003, "r²SCAN": 0.002, "PBEsol": 0.004}, "spin_in_its_sphere_in_HSE06": {"s": -0.001, "d": 0.002}, "isotropic_a_MHz": {"HSE06": 2.15, "DD-PBE0": 2.12, "r²SCAN": 2.22, "PBEsol": 1.58}, "axial_b_MHz": {"HSE06": -0.6, "DD-PBE0": -0.6, "r²SCAN": -0.54, "PBEsol": -0.5}, "principal_values_in_HSE06_MHz": [2.8, 2.69, 0.95], "axis_of_b_in_HSE06": "0.77 0.54 0.33", "quadrupole_coupling_eQVzz/h_MHz": {"HSE06": 17.3, "DD-PBE0": 17.3, "r²SCAN": 17.2, "PBEsol": 16.3}, "η_in_HSE06": 0.26}, {"nucleus": "¹¹B", "count": 1, "role": "the defect's own", "place_Å": "-1.80 0.34 -0.01", "from_the_nearest_atom_with_the_most_spin_Å": 2.75, "neighbours": "3 N at 1.48 to 1.50 Å", "spin_on_each_atom": {"HSE06": 0.0, "DD-PBE0": -0.001, "r²SCAN": -0.001, "PBEsol": 0.001}, "spin_in_its_sphere_in_HSE06": {"p": -0.003}, "isotropic_a_MHz": {"HSE06": 0.04, "DD-PBE0": 0.05, "r²SCAN": -0.1, "PBEsol": 0.06}, "core's_part_of_a_in_HSE06_MHz": 0.47, "axial_b_MHz": {"HSE06": 0.82, "DD-PBE0": 0.82, "r²SCAN": 0.77, "PBEsol": 0.72}, "principal_values_in_HSE06_MHz": [1.69, -1.05, -0.51], "axis_of_b_in_HSE06": "0.63 -0.63 -0.46", "quadrupole_coupling_eQVzz/h_MHz": {"HSE06": 3.41, "DD-PBE0": 3.41, "r²SCAN": 3.39, "PBEsol": 3.09}, "η_in_HSE06": 0.08}, {"nucleus": "¹⁴N", "count": 1, "role": "the one with the most spin in HSE06", "place_Å": "0.22 -1.25 -0.96", "neighbours": "1 N at 1.44 Å, 1 Si at 1.85 Å and 1 Mg at 2.06 Å", "spin_on_each_atom": {"HSE06": 0.737, "DD-PBE0": 0.739, "r²SCAN": 0.707, "PBEsol": 0.596}, "spin_in_its_sphere_in_HSE06": {"s": 0.022, "p": 0.508}, "isotropic_a_MHz": {"HSE06": 35.7, "DD-PBE0": 35.3, "r²SCAN": 57.0, "PBEsol": 20.6}, "core's_part_of_a_in_HSE06_MHz": -38.5, "axial_b_MHz": {"HSE06": 38.7, "DD-PBE0": 38.8, "r²SCAN": 38.1, "PBEsol": 31.1}, "principal_values_in_HSE06_MHz": [113, -3.47, -2.45], "axis_of_b_in_HSE06": "0.95 -0.29 -0.11", "quadrupole_coupling_eQVzz/h_MHz": {"HSE06": -6.14, "DD-PBE0": -6.15, "r²SCAN": -6.05, "PBEsol": -5.3}, "η_in_HSE06": 0.31}, {"nucleus": "²⁹Si", "count": 1, "place_Å": "-1.33 0.06 -2.77", "from_the_nearest_atom_with_the_most_spin_Å": 2.72, "neighbours": "4 N at 1.70 to 1.92 Å", "spin_on_each_atom": {"HSE06": 0.02, "DD-PBE0": 0.02, "r²SCAN": 0.02, "PBEsol": 0.019}, "spin_in_its_sphere_in_HSE06": {"s": 0.005, "p": 0.011, "d": 0.002}, "isotropic_a_MHz": {"HSE06": -42.6, "DD-PBE0": -42.9, "r²SCAN": -44.7, "PBEsol": -40.4}, "axial_b_MHz": {"HSE06": -4.32, "DD-PBE0": -4.35, "r²SCAN": -4.17, "PBEsol": -3.81}, "principal_values_in_HSE06_MHz": [-51.2, -38.5, -38.0], "axis_of_b_in_HSE06": "0.82 -0.54 0.19"}, {"nucleus": "²⁹Si", "count": 1, "place_Å": "1.91 -0.30 -2.89", "from_the_nearest_atom_with_the_most_spin_Å": 2.74, "neighbours": "4 N at 1.63 to 2.03 Å", "spin_on_each_atom": {"HSE06": 0.022, "DD-PBE0": 0.022, "r²SCAN": 0.024, "PBEsol": 0.025}, "spin_in_its_sphere_in_HSE06": {"s": 0.002, "p": 0.012, "d": 0.001}, "isotropic_a_MHz": {"HSE06": -19.1, "DD-PBE0": -19.3, "r²SCAN": -21.7, "PBEsol": -18.5}, "axial_b_MHz": {"HSE06": -4.63, "DD-PBE0": -4.65, "r²SCAN": -4.84, "PBEsol": -5.13}, "principal_values_in_HSE06_MHz": [-28.4, -14.9, -14.1], "axis_of_b_in_HSE06": "0.87 0.46 -0.16"}, {"nucleus": "²⁹Si", "count": 1, "place_Å": "-0.04 -2.91 -0.18", "from_the_nearest_atom_with_the_most_spin_Å": 1.85, "neighbours": "4 N at 1.70 to 1.85 Å", "spin_on_each_atom": {"HSE06": -0.003, "DD-PBE0": -0.003, "r²SCAN": -0.005, "PBEsol": 0.0}, "spin_in_its_sphere_in_HSE06": {"s": -0.003, "p": -0.007, "d": 0.002}, "isotropic_a_MHz": {"HSE06": 22.7, "DD-PBE0": 22.7, "r²SCAN": 22.9, "PBEsol": 18.3}, "axial_b_MHz": {"HSE06": 0.7, "DD-PBE0": 0.7, "r²SCAN": 0.77, "PBEsol": 0.54}, "principal_values_in_HSE06_MHz": [24.1, 22.6, 21.4]}, {"nucleus": "¹⁴N", "count": 1, "place_Å": "2.74 -0.87 -1.62", "from_the_nearest_atom_with_the_most_spin_Å": 2.63, "neighbours": "2 Si at 1.63 to 1.66 Å and 1 Mg at 1.95 Å", "spin_on_each_atom": {"HSE06": 0.044, "DD-PBE0": 0.043, "r²SCAN": 0.055, "PBEsol": 0.076}, "spin_in_its_sphere_in_HSE06": {"s": 0.002, "p": 0.031}, "isotropic_a_MHz": {"HSE06": 4.76, "DD-PBE0": 4.74, "r²SCAN": 6.34, "PBEsol": 4.49}, "core's_part_of_a_in_HSE06_MHz": -2.22, "axial_b_MHz": {"HSE06": 2.47, "DD-PBE0": 2.44, "r²SCAN": 3.05, "PBEsol": 3.89}, "principal_values_in_HSE06_MHz": [9.7, 2.37, 2.2], "axis_of_b_in_HSE06": "0.67 0.37 -0.64", "quadrupole_coupling_eQVzz/h_MHz": {"HSE06": 1.35, "DD-PBE0": 1.36, "r²SCAN": 1.26, "PBEsol": 1.11}, "η_in_HSE06": 0.24}, {"nucleus": "¹⁴N", "count": 1, "place_Å": "0.13 -1.13 -2.39", "from_the_nearest_atom_with_the_most_spin_Å": 1.44, "neighbours": "1 N at 1.44 Å and 3 Si at 1.88 to 2.03 Å", "spin_on_each_atom": {"HSE06": 0.051, "DD-PBE0": 0.051, "r²SCAN": 0.049, "PBEsol": 0.056}, "spin_in_its_sphere_in_HSE06": {"s": -0.001, "p": 0.021}, "isotropic_a_MHz": {"HSE06": -2.76, "DD-PBE0": -2.84, "r²SCAN": 0.85, "PBEsol": -2.43}, "core's_part_of_a_in_HSE06_MHz": -1.99, "axial_b_MHz": {"HSE06": 3.35, "DD-PBE0": 3.35, "r²SCAN": 3.15, "PBEsol": 3.15}, "principal_values_in_HSE06_MHz": [-6.3, -5.93, 3.94], "axis_of_b_in_HSE06": "0.93 -0.35 -0.14", "quadrupole_coupling_eQVzz/h_MHz": {"HSE06": 3.93, "DD-PBE0": 3.94, "r²SCAN": 3.99, "PBEsol": 3.55}, "η_in_HSE06": 0.27}], "agreement_between_methods": {"about": "Each is against HSE06. The overlap is 1 − Σ|s − s′|/Σ(|s| + |s′|) over all atoms, and is 1 where their spins are the same. The counts and the mean are over the shells above that have a principal value of 5 MHz or more in HSE06, and the mean is of the changes' sizes, in the principal value whose axis lies nearest to that of HSE06's largest. DD-PBE0 has nearly HSE06's share of exact exchange in this host, so their agreement is little test.", "DD-PBE0": {"overlap_of_the_atoms'_spins": 1.0, "shells_with_the_same_sign_of_a": "6 of 6", "same_strongest_shell": true, "mean_change_in_the_largest_principal_value_percent": 1}, "r²SCAN": {"overlap_of_the_atoms'_spins": 0.96, "shells_with_the_same_sign_of_a": "5 of 6", "same_strongest_shell": true, "mean_change_in_the_largest_principal_value_percent": 20}, "PBEsol": {"overlap_of_the_atoms'_spins": 0.86, "shells_with_the_same_sign_of_a": "6 of 6", "same_strongest_shell": true, "mean_change_in_the_largest_principal_value_percent": 15}}, "host_crystal": {"space_group": "P6_3/m", "primitive_cell_Å": ["0.0000 0.0000 -2.9061", "3.8027 -6.5865 0.0000", "-7.6055 0.0000 0.0000"], "supercell_matrix": [[0, 2, 1], [0, 1, -1], [-4, -1, 0]], "nearest_image_Å": 13.2}, "run_times": ["a rough start in PBEsol or PBEsol+U, an HSE06 relaxation, and the couplings in HSE06 and then in the three other methods, in VASP (168 atoms): 4,248 s on 16 vCPUs (AMD EPYC)."]}